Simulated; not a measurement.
{"film": "amorphous In–Ga oxide (In:Ga = 2:1)", "defect": "none", "method": "Plane-wave PAW DFT in VASP 6.6.1, with the potentials In_d, Ga_d_GW, Zn, O and H, at 450 eV, in a periodic amorphous cell of about 72 metal atoms, made self-consistent at the one k-point (¼, ¼, ¼). Each run begins with a rough one in PBEsol, which in a charged cell gives a BRMIX warning, as it starts from neutral atoms. Every run is a single point at a structure that r²SCAN relaxed in our DFT code, in a cell that a learned potential had quenched. r²SCAN and LAK are meta-GGAs, and HSE06 is a screened hybrid. A shift is a core electron's binding energy, as XPS sees it, less its element's mean in the perfect cell. An initial-state shift has no hole, and is that of the depth of r²SCAN's 1s level, for the metals too. A shift with the hole comes from the cost in total energy of taking an electron from one atom's O 1s, In 3d, Ga 2p or Zn 2p shell and out of the cell, while the valence electrons relax, without spin, and the atoms and the other core electrons are held. That cost less the 1s level's depth is set against its mean over eight O, or two atoms of that metal, drawn at random from the perfect cell, and the difference is added to the initial-state shift. So a cell's drawn atoms of one element have the same mean shift in every method, and the methods' agreement on the metals is partly by construction. The crystals were relaxed in r²SCAN in VASP, and then run likewise. In, Ga and Zn count as bonded to O within 2.65, 2.35 and 2.5 Å, and to H within 2.45, 2.2 and 2.25, and H to O within 1.3.", "film's_making": "The film is modelled by 8 cubic, periodic and stoichiometric cells of 180 atoms, with no surface and no hydrogen of their own. A learned potential cooled each from a melt, at 10 K/ps from 1,900 to 700 K, at no pressure. r²SCAN relaxed the cells to zero pressure, though a cube keeps a shear stress of about 1 GPa, and aged them: it put a vacancy (neutral, and +2) or a proton at each O, or a hydride beside each metal atom, relaxed, undid that and relaxed again, and kept any form that was over 0.04 eV lower with no O–O or metal–metal bond. A wider search can still find lower ones. A sputtered or ALD film isn't made so, and its structure may differ.", "known_errors": "An initial-state shift can have the wrong sign beside a defect: in our first 450 or so defects, r²SCAN's hole added 0.4 to 1.0 eV at a hydroxyl, and took 0.3 to 1.0 eV from a metal with trapped electrons, 0.2 ± 0.1 from a hydride's metal and 0.1 ± 0.2 from an O beside a vacancy. Beside a charged defect that was alone, with no free carriers, the shifts would be roughly 0.2 eV higher for each positive charge and lower for each negative one, which can be 100% of them, and that isn't added. The few drawn atoms leave the zero of the shifts with a hole unsure by about 0.04 eV, or 8% of a shift of 0.5 eV. In five defects' cells, a cutoff of 600 eV or four k-points moved r²SCAN's shifts by at most 0.01 eV, or 2% of their mean size. Between gases, such shifts were within about 5% of those of PySCF with all electrons, though each metal had only two or three gases. No larger cell was tried, and no second code has repeated a film.", "lab_check": "Against hydroxyls' measured O 1s shifts in eight crystalline hydroxides and oxyhydroxides, r²SCAN's were 14% (0.16 eV) off on average, mostly too small, which passes our bar of 25%. LAK's and HSE06's were 12% off. In amorphous InGaZnO₄, ZnGa₂O₄ and ZnAl₂O₄, seven separations of O 1s from a metal's line, less the same in that metal's own oxide, were 92% (0.23 eV) off in r²SCAN, which misses that bar, though the sources themselves scatter by 0.1 to 0.3 eV. The shifts of metal–metal bonds in GaSe and InSe had the right sign and were 33% too small, but are too few for a test. No shift at a vacancy or a hydride was checked.", "series": "XPS shifts: perfect cells of amorphous In–Ga oxide (In:Ga = 2:1)", "cell": {"name": "cell 7", "atoms": "In48 Ga24 O108", "side_Å": 13.21, "film's_density_g/cm³": 6.44}, "atoms": [{"line": "In 3d of atom 11", "neighbours": "O at 2.09, 2.12, 2.13, 2.18 and 2.21 Å; nearest metal Ga at 3.02 Å", "initial-state_shift_in_r²SCAN_eV": 0.16, "shift_with_the_hole_eV": {"r²SCAN": 0.14, "LAK": 0.14, "HSE06": 0.15}}, {"line": "In 3d of atom 25", "neighbours": "O at 2.06, 2.13, 2.13, 2.18, 2.22 and 2.30 Å; nearest metal In at 3.16 Å", "initial-state_shift_in_r²SCAN_eV": -0.3, "shift_with_the_hole_eV": {"r²SCAN": -0.28, "LAK": -0.28, "HSE06": -0.29}}, {"line": "Ga 2p of atom 48", "neighbours": "O at 1.83, 1.83, 1.87 and 1.94 Å; nearest metal In at 3.20 Å", "initial-state_shift_in_r²SCAN_eV": 0.04, "shift_with_the_hole_eV": {"r²SCAN": 0.06, "LAK": 0.06, "HSE06": 0.06}}, {"line": "Ga 2p of atom 57", "neighbours": "O at 1.88, 1.89, 1.91, 1.92 and 2.15 Å; nearest metal Ga at 2.96 Å", "initial-state_shift_in_r²SCAN_eV": -0.42, "shift_with_the_hole_eV": {"r²SCAN": -0.44, "LAK": -0.44, "HSE06": -0.44}}, {"line": "O 1s of atom 79", "neighbours_(and_how_many_O_each_metal_has)": "Ga at 1.88 Å (5 O), Ga at 1.91 Å (5 O), In at 2.20 Å (6 O), In at 2.46 Å (6 O)", "initial-state_shift_in_r²SCAN_eV": -0.33, "shift_with_the_hole_eV": {"r²SCAN": -0.17, "LAK": -0.19, "HSE06": -0.19}}, {"line": "O 1s of atom 102", "neighbours_(and_how_many_O_each_metal_has)": "Ga at 1.95 Å (5 O), In at 2.13 Å (6 O), In at 2.16 Å (6 O), In at 2.22 Å (6 O)", "initial-state_shift_in_r²SCAN_eV": 0.19, "shift_with_the_hole_eV": {"r²SCAN": 0.19, "LAK": 0.17, "HSE06": 0.19}}, {"line": "O 1s of atom 104", "neighbours_(and_how_many_O_each_metal_has)": "In at 2.13 Å (6 O), In at 2.13 Å (6 O), In at 2.14 Å (5 O), In at 2.45 Å (6 O)", "initial-state_shift_in_r²SCAN_eV": 0.01, "shift_with_the_hole_eV": {"r²SCAN": -0.07, "LAK": -0.07, "HSE06": -0.06}}, {"line": "O 1s of atom 121", "neighbours_(and_how_many_O_each_metal_has)": "Ga at 1.91 Å (4 O), Ga at 1.98 Å (5 O), In at 2.28 Å (6 O), In at 2.32 Å (6 O)", "initial-state_shift_in_r²SCAN_eV": 0.69, "shift_with_the_hole_eV": {"r²SCAN": 0.76, "LAK": 0.79, "HSE06": 0.77}}, {"line": "O 1s of atom 132", "neighbours_(and_how_many_O_each_metal_has)": "In at 2.17 Å (5 O), In at 2.18 Å (6 O), In at 2.18 Å (5 O), In at 2.29 Å (6 O)", "initial-state_shift_in_r²SCAN_eV": 0.38, "shift_with_the_hole_eV": {"r²SCAN": 0.25, "LAK": 0.24, "HSE06": 0.26}}, {"line": "O 1s of atom 144", "neighbours_(and_how_many_O_each_metal_has)": "Ga at 1.85 Å (4 O), In at 2.22 Å (6 O), In at 2.33 Å (6 O), In at 2.38 Å (6 O)", "initial-state_shift_in_r²SCAN_eV": 0.63, "shift_with_the_hole_eV": {"r²SCAN": 0.54, "LAK": 0.57, "HSE06": 0.56}}, {"line": "O 1s of atom 153", "neighbours_(and_how_many_O_each_metal_has)": "In at 2.06 Å (6 O), In at 2.06 Å (7 O), In at 2.08 Å (6 O)", "initial-state_shift_in_r²SCAN_eV": -0.58, "shift_with_the_hole_eV": {"r²SCAN": -0.55, "LAK": -0.56, "HSE06": -0.57}}, {"line": "O 1s of atom 178", "neighbours_(and_how_many_O_each_metal_has)": "In at 2.00 Å (5 O), In at 2.09 Å (5 O), In at 2.13 Å (6 O)", "initial-state_shift_in_r²SCAN_eV": -0.58, "shift_with_the_hole_eV": {"r²SCAN": -0.54, "LAK": -0.54, "HSE06": -0.56}}], "initial-state_shifts_of_all_its_atoms_in_r²SCAN_eV": {"In": {"atoms": 48, "standard_deviation": 0.31, "least": -0.89, "most": 0.73, "mean_by_neighbours,_where_three_or_more_have_them": {"the 13 with 5 O": 0.01, "the 32 with 6 O": -0.01}}, "Ga": {"atoms": 24, "standard_deviation": 0.27, "least": -0.56, "most": 0.43, "mean_by_neighbours,_where_three_or_more_have_them": {"the 14 with 4 O": 0.05, "the 10 with 5 O": -0.07}}, "O": {"atoms": 108, "standard_deviation": 0.39, "least": -0.86, "most": 0.89, "mean_by_neighbours,_where_three_or_more_have_them": {"the 24 with In2Ga": -0.2, "the 8 with In2Ga2": 0.26, "the 16 with In3": -0.34, "the 28 with In3Ga": 0.16, "the 14 with In4": 0.07, "the 14 with InGa2": 0.09}}}, "mean_binding_energy_of_O_1s_less_a_metal_line's,_less_the_same_in_its_crystalline_oxide_eV": {"In 3d, against In₂O₃": {"r²SCAN": -0.02, "LAK": -0.01, "HSE06": -0.02}, "Ga 2p, against β-Ga₂O₃": {"r²SCAN": -0.51, "LAK": -0.49, "HSE06": -0.49}}, "mean_seconds_for_one_hole_on_16_vCPUs,_with_the_last_two_starting_from_r²SCAN's_orbitals": {"the start in PBEsol": 259, "r²SCAN": 405, "LAK": 664, "HSE06": 2554}, "run_times": ["r²SCAN ground state, with core levels and field gradients, in VASP (180 atoms): 745 s on 16 vCPUs (AMD EPYC).", "single points with a core hole in r²SCAN, then LAK, then HSE06, in VASP, 12 runs (180 atoms): 2,695 to 5,530 s each on 16 vCPUs (AMD EPYC, Intel Xeon).", "LAK ground state, with core levels and field gradients, in VASP (180 atoms): 754 s on 16 vCPUs (AMD EPYC).", "HSE06 ground state, with core levels and field gradients, in VASP (180 atoms): 3,159 s on 16 vCPUs (AMD EPYC)."]}